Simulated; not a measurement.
{"formula": "SrRh2", "space_group": "P6_3/mmc", "property": "band gap", "method": {"name": "HSE06, without phonons or spin–orbit coupling", "program": "dft", "known_error": "In our tests HSE06 closed several narrow gaps, of up to 0.3 eV, and an optical one of 0.75 eV. A zero can also be false where the real crystal has a lower symmetry."}, "structure": {"cell": {"a": 5.416, "c": 8.947}, "sites": [["Sr", "4f", "1/3", "2/3", 0.0679], ["Rh", "2a", 0, 0, 0], ["Rh", "6h", 0.8324, 0.6648, 0.25]], "relaxed_in": "r²SCAN", "starting_structure": "a calculated one from the Alexandria database"}, "values": {"band_gap_eV": 0.0}, "measured": ["Measured on Rh2Sr (C15, Fd-3m): band gap 0 eV (a metal, no gap).", "Measured on SrRh2 (Fd-3m): band gap 0 eV (a metal, no gap)."], "ground_state": {"method": "r²SCAN", "program": "dft", "energy_above_hull_meV_per_atom": 12, "band_gap_eV": 0.0, "magnetic_order": "none"}, "notes_on_the_results": {"notes": ["The remaining notes are on the crystal's structure and ground state.", "The crystal lies 12 meV per atom above another structure of this formula, a measured one (COD 1523824) in space group Fd-3m."]}, "run_times": {"this_property": ["HSE06 single point with band energies (12 atoms, 75 k-points, bands at 7 k-points): 44 s on 16 vCPUs (Intel Xeon)."]}}